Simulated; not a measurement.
{"formula": "TlCaPuBr6", "space_group": "P-31c", "property": "relaxed structure and formation energy", "method": {"name": "r²SCAN+U (U = 1 eV on Pu)", "program": "dft", "known_error": "On 18 oxides and halides of Np and Pu in our tests, each left out of the fit of its elements' energies, it missed measured formation enthalpies by 0.04 eV per atom on average, but, partly against estimated enthalpies, it put some halides 0.05 to 0.27 too low."}, "notes": ["A learned potential took the relaxation's first steps, and DFT finished it. No distortion of lower symmetry was looked for, except any that an order of spins or orbitals brings, so the crystal may be unstable against one.", "The values with spin–orbit coupling rest on a further run, with no atom moved and the spins started along c. All the others leave it out.", "The hull is built from a list of measured and predicted phases of these elements, in the same method. Most of those were relaxed by a learned potential and then loosely by DFT, which in a few left the potential's cell as it was.", "The energies of the metals with a U, and of O₂, F₂ and Cl₂, each have a shift that is fitted to measured formation enthalpies.", "The density takes Pu's mass number as 244.", "The formation energy is relative to hcp Tl, fcc Ca, Pu's fitted energy and solid Br₂.", "Our list of phases has no other structure of this formula, so none was compared.", "The moments on plutonium are the spins alone, without the orbital moment, which opposes the spin and is usually as large or larger. The real moments on plutonium, and their order, may be quite different, or they may vanish. With five 5f electrons plutonium's real moment is about 1 μB at most, and with six it is zero, so a larger spin here doesn't mean a larger real moment.", "Plutonium has no stable isotope, so this crystal is radioactive.", "The formation energy isn't corrected for spin–orbit coupling.", "In our tests on NpO₂ and PuO₂, the gap in r²SCAN+U was 0.9 to 1.4 eV too narrow (against the measured gaps in McCleskey et al., J. Appl. Phys. 113, 013515, 2013).", "With spin–orbit coupling a gap in r²SCAN+U is usually too narrow, so it needn't be nearer the real one than the gap without.", "r²SCAN+U can choose the wrong magnetic order, or give one to a crystal that really has none."], "caution": "Some of these results are doubtful; see the notes after them.", "values": {"formation_energy_eV_per_atom": -1.875, "energy_above_hull_meV_per_atom": 17, "band_gap_eV": 1.99, "gap_is_direct": true, "least_direct_gap_eV": 1.99, "density_g_per_cm3": 4.67, "volume_Å3_per_atom": 38.22, "magnetic_order": "ferromagnetic", "kind_of_order_is_decided_in_this_method": false, "net_moment_μB_per_formula_unit": 5.0, "band_gap_with_spin_orbit_eV": 1.82, "dimensions_of_bonding": 3, "is_polar": false, "nearest_neighbours_Å": {"Pu–Br": 2.89, "Ca–Br": 2.9, "Tl–Br": 3.34}, "neighbours": {"Tl": "6 Br at 3.34 Å [TlBr₆ octahedron]", "Ca": "6 Br at 2.90 Å [CaBr₆ octahedron, angles 83 to 95°]", "Pu": "6 Br at 2.89 Å [PuBr₆ octahedron, angles 83 to 95°]", "Br": "1 Pu at 2.89 Å, 1 Ca at 2.90 Å and 1 Tl at 3.34 Å"}, "lowest_mixture_of_other_formulas": [{"formula": "Tl2PuBr5", "space_group": "Pnma", "share_of_atoms": 0.444, "formation_energy_eV_per_atom": -1.531, "structure_is_from": "Alexandria"}, {"formula": "CaBr2", "space_group": "R-3m", "share_of_atoms": 0.333, "formation_energy_eV_per_atom": -2.313, "structure_is_from": "Alexandria"}, {"formula": "PuBr3", "space_group": "C2/m", "share_of_atoms": 0.222, "formation_energy_eV_per_atom": -1.983, "structure_is_from": "the Materials Project"}], "energy_above_that_mixture_meV_per_atom": 17}, "structure": {"cell": {"a": 7.523, "c": 14.034}, "sites": [["Tl", "2b", 0, 0, 0], ["Ca", "2c", "1/3", "2/3", 0.25], ["Pu", "2d", "2/3", "1/3", 0.25], ["Br", "12i", 0.0007, 0.3674, 0.6336]], "relaxed_in": "r²SCAN+U (U = 1 eV on Pu)", "before_relaxation": {"source": "a calculated one from the Alexandria database", "space_group": "P-31c", "cell": {"a": 7.568, "c": 14.283}, "sites": [["Tl", "2b", 0, 0, 0], ["Ca", "2c", "1/3", "2/3", 0.25], ["Pu", "2d", "2/3", "1/3", 0.25], ["Br", "12i", 0.0027, 0.3684, 0.6362]]}}, "notes_on_the_results": {"notes": ["Through its 6 Br, Tl shares corners with 6 Ca and 6 Pu. Through its 6 Br, Ca shares edges with 3 Pu, and corners with 6 Tl. Through its 6 Br, Pu shares edges with 3 Ca, and corners with 6 Tl.", "The CaBr₂ in the mixture lies 8 meV per atom below a measured form, which is in space group Pnnm (COD 4031227).", "The magnetic order is undecided, since the lowest states are too close to rank with confidence. The spins lie 7.5 Å or more apart and hardly couple, so they would be paramagnetic at all but the lowest temperatures.", "An order of the f orbitals strains the crystal by up to 0.3% and shifts atoms by up to 0.02 Å, which is averaged out in the structure that is given.", "Occupations of the f shells' natural orbitals, out of 1 for each spin, with U = 1 eV on Pu: Pu, majority 1.00 × 2, 0.99 × 3, 0.08, 0.07 and minority 0.04 × 2, 0.03, 0.01 × 3, 0.00. These 5f orbitals are found without spin–orbit coupling, which would mix them, so the real states are combinations of them.", "The electrons with a U may settle in several states, and this is the lowest that a search found in this cell. The orbitals with a U have less symmetry than the starting structure, and the atoms were free to follow.", "The band gap is direct, at M. Both edges of the gap belong to the majority spin. The valence bands are as high at Γ, to within 0.01 eV."]}, "run_times": {"relaxation_and_ground_state": ["The learned potential PET-OMat, first guess at the structure, which DFT may not use (18 atoms): 7 s on 4 vCPUs (Intel Xeon).", "r²SCAN+U single point, 14 runs (18 atoms, spin-polarised): from 42 s (8 k-points, light settings) to 13 min (18 k-points) on 4 vCPUs (Intel Xeon), summing to 48 min.", "r²SCAN+U single point, 8 runs (spin-polarised, light settings): from 12 s (18 atoms, 24 k-points) to 37 s (36 atoms, 8 k-points) on 16 vCPUs, summing to 3.3 min.", "r²SCAN+U search for the lowest filling of the orbitals, 3 runs (18 atoms, 4 k-points, spin-polarised, light settings): 38 s to 4.3 min each on 4 vCPUs (Intel Xeon), summing to 7.6 min.", "r²SCAN+U relaxation, 5 runs (18 atoms, spin-polarised): from 44 s (18 k-points, 3 steps) to 17 min (18 k-points, 10 steps) on 16 vCPUs, summing to 26 min.", "r²SCAN+U relaxation, with its SCF unconverged (18 atoms, 18 k-points, spin-polarised, 5 steps): 5.7 min on 16 vCPUs (Intel Xeon).", "r²SCAN+U single point with band energies, 3 runs (18 atoms, spin-polarised): from 37 s (8 k-points, bands at 12 k-points) to 51 s (60 k-points, bands at 67 k-points) on 16 vCPUs, summing to 2.3 min.", "r²SCAN+U+SOC single point with band energies, 2 runs (18 atoms, 8 k-points): 2.9 min (bands at 12 k-points) and 25 min (with a search for the band edges over many further k-points) on 16 vCPUs (Intel Xeon).", "Together these used 21 vCPU-hours."]}}